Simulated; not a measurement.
{"formula": "Sr(NO3)2", "space_group": "Pa-3", "property": "band gap under pressure", "method": {"name": "r²SCAN, from cells of slightly less and more volume with the shape and atoms relaxed, at 0 K", "program": "dft", "known_error": "In our tests of r²SCAN on nine mostly stiff crystals without moments, the gap's dE/d ln V was on average 1.0 eV from the measured one and its dE/dP 7 meV per GPa, though a soft crystal's error per GPa can be many times that."}, "notes": ["The remaining notes are on the crystal's structure and ground state.", "The gap in r²SCAN is typically 20 to 30% too narrow, by our tests."], "caution": "Some of these results are doubtful; see the notes after them.", "values": {"gap_slope_with_pressure_meV_per_GPa": 5.5, "gap_slope_with_log_volume_eV": -0.2, "least_direct_gap_slope_with_log_volume_eV": -0.2, "hydrostatic_bulk_modulus_GPa": 37.2}, "measured": ["The measured bulk modulus is 33.7 GPa, at 293 K (quoted by Gjoderum-Symons, thesis, 2019).", "Crystals usually soften as they warm, so a modulus that is measured at room temperature tends to lie below the true one at 0 K.", "Measured: bulk modulus 33.66 GPa (293 K, from ultrasonic elastic constants)."], "structure": {"cell": {"a": 7.768}, "sites": [["Sr", "4a", 0, 0, 0], ["N", "8c", 0.3411, 0.3411, 0.3411], ["O", "24d", 0.0275, 0.7298, 0.7805]], "relaxed_in": "r²SCAN", "starting_structure": "a measured one from the Crystallography Open Database"}, "ground_state": {"method": "r²SCAN", "program": "dft", "energy_above_hull_meV_per_atom": 0, "band_gap_eV": 4.4, "magnetic_order": "none"}, "notes_on_the_results": {"notes": ["With 2% less and more volume (steps of 0.02 in ln V), and the shape and atoms relaxed, the pressure changes by +0.78 and −0.71 GPa, which is a bulk modulus of 37.2 GPa.", "The r²SCAN gap changes by +3 meV when squeezed and by −5 meV when stretched, so dE/d ln V is −0.20 eV and dE/dP is 5.5 meV per GPa.", "The gap stays direct, so the least direct gap has nearly the same slope.", "A slope of under 1 eV in the volume is within the method's error, so even its sign is unsure."]}, "run_times": {"this_property": ["r²SCAN relaxation in a fixed cell, 3 runs (36 atoms, 5×5×5 k-mesh): from 16 s (3 steps) to 55 s (6 steps) on 16 vCPUs, summing to 1.9 min.", "r²SCAN single point with band energies, 3 runs (36 atoms, 3×3×3 k-mesh, bands at 18 k-points): 6 to 8 s each on 16 vCPUs (AMD EPYC), summing to 21 s.", "Together these used 35 vCPU-minutes."]}}